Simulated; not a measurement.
{"property": "XPS core-level shifts at a defect", "host": "cubic BN", "formula": "BN", "space_group": "F-43m", "defect": "a vacancy of N", "symbol": "v_N(+1)", "charge": 1, "series": ["Core-level shifts of the host's atoms around native defects in cubic BN"], "method": "Every value is calculated by DFT, and not measured, in the plane-wave PAW program VASP 6.6.1. The cell has 216 sites, on a lattice from r²SCAN in our DFT code, with one mean-value k-point, a cutoff of 410 eV and the PAW files B_GW and N. The start is the lowest state of this charge in an earlier search of many sites, shapes and spins, in r²SCAN and HSE06. Its relaxation is in the meta-GGA r²SCAN, as a closed shell. That state's bonds, charges and core levels are used to choose at most three atoms, within 5.5 Å of the defect. On that structure, r²SCAN, the screened hybrid HSE06 and the GGA PBEsol give each one's binding energy as the difference of two total energies (ΔSCF), without and with a whole core hole. Its electron leaves the cell, the valence electrons relax, and the atoms and the other core electrons are held. The hole has no spin, and there is no spin–orbit coupling. Such an energy holds a constant of the PAW file, so only its shift is given, from a reference in the same supercell. Our own code aligns each cell with the perfect one by its far atoms' core levels, and takes out the potential of a charged defect's images, as Kumagai and Oba's point charges (Phys. Rev. B 89, 195205) in the crystal's calculated static permittivity. Bader charges are from critic2, with the smooth valence density summed in the whole density's basins, so they can differ from all-electron ones. The warm-ups start from neutral atoms' density, which in a charged cell draws a harmless warning from VASP's mixer (BRMIX).", "definitions": "A positive shift is to a higher binding energy. It's that between two peaks of one sample, with one Fermi level, in the limit of few defects. A defect that moves the Fermi level also moves all the peaks together, which isn't counted. A charged defect's own potential is counted, with no screening by free carriers or by a nearby defect of the other sign. The initial-state part is from the Kohn–Sham core level in the ground state, and the screening part is the rest, which is negative where the electrons screen the hole better than at the reference. The final state is the one that an SCF with a closed shell reached, and there are no satellites, widths or intensities. Few atoms lie beside a dilute defect, so a shift doesn't show that its peak could be seen. A small v is a vacancy.", "lab_check": "This method missed its lab check, whose mark was a mean miss of 25%. On 36 shifts of a host's atom with one or two known bonds changed, r²SCAN's mean miss was 0.63 eV, or 56% of the measured shifts' mean size (59% in HSE06 and 52% in PBEsol). Of the 34 that were measured at 0.3 eV or more, it gave 33 the right sign and 1 almost no shift, but it gave the smaller shift of Si–H in silicon the wrong sign. All are lines of O, C, Si, Ge or As, so no metal's line was checked, and none was measured at a lone defect in a bulk crystal. They are of the same bond at a surface, at an interface or in a film, where its strain, screening and charge differ. Our shift was too large in 13 of the 14 where our defect was charged (mostly O–H), and too small in 15 of the 22 where it was neutral. On 6 shifts between two forms of a guest, mostly in heavily doped or implanted samples, r²SCAN's mean miss was 2.55 eV (89%), with every sign right. Most of that miss is from two shifts in SiO₂ between forms of opposite charge, which it made about 2.5 times too large.", "known_error": "In our tests in r²SCAN, a cell about twice as large moved 35 shifts at 16 charged defects by a mean 0.02 eV (1.5% of their mean size) and at most 0.08, and 12 shifts at 6 neutral ones by a mean 0.04 eV (6%) and at most 0.15, at a deep defect in silicon. A cutoff of 600 eV with harder PAW files for the light elements moved 20 shifts by a mean 0.01 eV (0.7%). Like atoms' core levels in the perfect cells differ by up to 0.04 eV, and mostly by under 0.01, so a shift of under 0.1 eV means little. Searching 61 defects again, with three times the random moves, found a lower state at 7 of their 183 stable charges (4%).", "notes": ["Any electrons in the empty site are counted in its neighbours' Bader charges, and can be shared out unevenly among like atoms, so only their sum is reliable.", "In our test on one pair of gas molecules, the frozen core of this PAW file for B made the B 1s shift 7% larger than all-electron ΔSCF's in PySCF."], "lines": [{"line": "B 1s", "atom": "B2", "which": "the B whose bonds the defect changes most, or one of several such, which is on or near a site of its own, 1.7 Å from the nearest part of the defect", "neighbours_in_r²SCAN": "3 N at 1.52 Å", "Bader_charge_in_r²SCAN_e": 1.88, "against": "the line of B in the perfect crystal", "shift_eV": {"r²SCAN": 0.22, "HSE06": 0.34, "PBEsol": 0.3}, "agreement_between_methods": "The three methods agree on the sign. They span 0.12 eV, or 42% of their mean size.", "parts_in_r²SCAN_eV": {"initial_state": 1.06, "screening": -0.84}, "alignment_and_images_included_in_r²SCAN_eV": 0.43, "reference_sites_in_r²SCAN": [{"neighbours": "4 N at 1.56 Å", "Bader_charge_e": 2.19}]}, {"line": "N 1s", "atom": "N10", "which": "of the N at and around the defect, the one with the largest initial-state shift, which is on or near a site of its own, 2.5 Å from the nearest part of the defect", "neighbours_in_r²SCAN": "4 B at 1.52 to 1.59 Å", "Bader_charge_in_r²SCAN_e": -2.21, "against": "the line of N in the perfect crystal", "shift_eV": {"r²SCAN": 0.74, "HSE06": 0.76, "PBEsol": 0.74}, "agreement_between_methods": "The three methods agree on the sign. They span 0.02 eV, or 3% of their mean size.", "parts_in_r²SCAN_eV": {"initial_state": 0.83, "screening": -0.09}, "alignment_and_images_included_in_r²SCAN_eV": 0.42, "reference_sites_in_r²SCAN": [{"neighbours": "4 B at 1.56 Å", "Bader_charge_e": -2.19}]}], "structure_in_r²SCAN": {"shape": "A 4-fold site of N is empty.", "largest_force_eV_per_Å": 0.03, "nearest_and_most_shifted_atoms": {"columns": "atom, x, y and z (Å from the defect's middle), Bader charge (e), and initial-state shift (eV; B 1s and N 1s) from its own site in the perfect crystal, or for one of the defect's own atoms from its reference", "rows": ["B1 -0.957 0.957 0.957 +1.88 +1.06", "B2 0.957 -0.957 0.957 +1.88 +1.06", "B3 -0.957 -0.957 -0.957 +1.88 +1.06", "B4 0.958 0.958 -0.958 +1.89 +1.08", "N5 0.000 1.791 1.791 -2.21 +0.83", "N6 -1.791 0.001 1.791 -2.21 +0.82", "N7 1.792 0.000 1.791 -2.21 +0.83", "N8 -1.791 1.792 0.000 -2.21 +0.83", "N9 1.792 -1.791 0.000 -2.21 +0.83", "N10 -1.791 0.000 -1.792 -2.21 +0.83", "N11 0.001 -1.791 1.791 -2.21 +0.82", "N12 0.000 -1.791 -1.792 -2.21 +0.83", "N13 -1.791 -1.791 -0.001 -2.21 +0.82", "N14 1.792 1.792 -0.001 -2.21 +0.82", "N15 0.001 1.792 -1.792 -2.21 +0.82", "N16 1.792 0.001 -1.792 -2.21 +0.82"]}, "primitive_cell_Å": ["1.8049 -1.8049 0.0000", "-1.8049 0.0000 -1.8049", "1.8049 1.8049 0.0000"], "supercell_matrix": [[-3, 0, 3], [-3, 0, -3], [-3, -6, -3]], "nearest_image_Å": 10.8}, "run_times": ["r²SCAN relaxation in VASP, with core levels and a triplet's single point (215 atoms): 514 s on 16 vCPUs (AMD EPYC).", "r²SCAN relaxation of the perfect cell in VASP, with core levels (216 atoms): 154 s on 16 vCPUs (AMD EPYC).", "r²SCAN single point in VASP, and its Bader charges in critic2, 2 runs (215 to 216 atoms): 100 to 168 s each on 16 vCPUs (AMD EPYC).", "r²SCAN single points without a core hole and with each, in VASP, from a semilocal warm-up, 3 runs (215 to 216 atoms): 161 to 410 s each on 16 vCPUs (AMD EPYC, Intel Xeon).", "HSE06 single point without a core hole, in VASP, from a semilocal warm-up, 2 runs (215 to 216 atoms): 194 to 555 s each on 16 vCPUs (AMD EPYC, Intel Xeon).", "HSE06 single point with a core hole, in VASP, from a semilocal warm-up, 4 runs (215 to 216 atoms): 271 to 511 s each on 16 vCPUs (AMD EPYC, Intel Xeon).", "PBEsol single points without a core hole and with each, in VASP, from a semilocal warm-up, 3 runs (215 to 216 atoms): 101 to 227 s each on 16 vCPUs (AMD EPYC).", "PBEsol single point without a core hole, in VASP, from a semilocal warm-up (216 atoms): 150 s on 16 vCPUs (AMD EPYC)."]}